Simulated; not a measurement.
{"material": "amorphous Si₉₅H₅ at 2.312 g/cm³", "nominal_atomic_percent": {"H": 5.0, "Si": 95.0}, "how_its_cells_were_made": "Learned potentials (NEPs) cooled 6 melts of about 104 atoms (starting temperature 1900 to 2200 K) at 4.1 to 300 K/ps, at the stated density. Of several coolings of each, the amorphous one of lowest energy was annealed by the learned potential PET-MAD. The amorphous ones were 5 from NEP89 and 1 from the NEP fitted to PBEsol. VASP, in r²SCAN+rVV10 without spin, then relaxed each glass's atoms at 0 K. Springs hindered gas molecules from forming while it was hot. The density is an input. So fast a quench leaves far more dangling bonds than a real film has, and the composition may really crystallise or unmix.", "cell": "Number 3 of 6. One cell's values scatter about the glass's.", "atoms_in_the_cell": {"H": 6, "Si": 99}, "structure": {"method": "A learned potential's quench, last relaxed in r²SCAN+rVV10 by our DFT code.", "cubic_cell_side_angstrom": 12.602, "positions_angstrom": {"H": [[3.83, 5.15, 5.7], [4.98, 4.35, 8.11], [9.96, 2.24, 3.64], [6.74, 8.72, 4.47], [7.63, 7.0, 5.16], [4.76, 3.3, 6.43]], "Si": [[1.91, 3.91, 8.52], [8.44, 5.44, 7.54], [9.62, 12.24, 9.16], [5.32, 1.74, 3.7], [3.4, 9.64, 7.72], [1.73, 1.89, 2.9], [8.45, 11.71, 11.05], [5.98, 11.24, 5.82], [1.87, 9.54, 2.35], [4.28, 1.94, 10.82], [11.68, 9.85, 4.8], [10.43, 2.68, 5.15], [10.6, 8.73, 7.97], [4.84, 1.89, 5.98], [8.27, 0.54, 0.26], [11.51, 7.33, 1.94], [6.36, 10.5, 1.97], [1.31, 2.41, 6.85], [4.35, 9.59, 5.63], [9.71, 8.68, 1.06], [3.28, 10.78, 3.81], [5.31, 3.84, 11.75], [12.3, 12.01, 4.23], [11.87, 4.3, 4.41], [7.27, 2.9, 3.09], [5.45, 6.61, 2.93], [4.78, 0.14, 9.36], [12.27, 3.86, 9.8], [3.79, 2.63, 2.15], [10.1, 6.85, 6.68], [8.85, 0.17, 5.76], [0.34, 8.3, 3.59], [6.27, 5.61, 10.6], [2.88, 11.87, 8.18], [0.62, 8.51, 11.09], [6.97, 3.65, 0.85], [3.61, 5.12, 2.56], [2.48, 6.22, 0.8], [8.21, 1.2, 7.87], [8.64, 10.19, 2.4], [11.91, 10.33, 11.67], [8.44, 6.98, 0.28], [2.12, 2.91, 10.64], [8.7, 4.96, 3.48], [3.16, 8.47, 0.73], [8.63, 2.61, 10.09], [1.93, 12.57, 4.33], [2.71, 5.23, 4.71], [8.89, 10.27, 8.0], [9.09, 3.24, 6.98], [0.78, 1.1, 11.52], [6.08, 9.16, 10.39], [11.75, 5.0, 11.75], [9.03, 7.0, 4.66], [5.35, 8.4, 1.39], [11.75, 12.48, 2.04], [1.56, 8.42, 7.17], [5.4, 11.9, 3.63], [9.66, 8.08, 9.99], [10.63, 2.61, 8.79], [8.7, 1.19, 3.66], [8.35, 4.92, 9.81], [1.29, 7.02, 5.31], [11.02, 3.49, 0.77], [5.05, 5.76, 8.6], [7.33, 5.72, 1.83], [11.9, 12.19, 10.26], [0.53, 11.77, 8.37], [4.05, 0.92, 0.35], [0.31, 6.78, 0.13], [11.09, 0.58, 5.75], [3.95, 8.73, 9.81], [5.75, 7.76, 5.06], [7.6, 8.49, 8.8], [0.05, 1.81, 1.13], [3.16, 4.9, 11.61], [0.54, 10.95, 1.01], [1.1, 7.29, 9.13], [6.13, 11.42, 10.79], [2.63, 9.75, 11.43], [9.68, 9.77, 11.61], [9.4, 9.32, 4.38], [12.06, 5.81, 6.13], [10.81, 5.07, 2.49], [6.04, 12.25, 0.38], [2.23, 12.0, 12.33], [1.32, 3.35, 4.7], [8.18, 10.59, 5.85], [2.82, 0.75, 6.35], [6.56, 6.93, 7.23], [6.41, 7.59, 12.01], [8.9, 2.74, 12.43], [6.03, 0.48, 7.39], [0.12, 5.43, 8.29], [9.46, 12.31, 2.03], [3.2, 6.48, 9.78], [12.13, 1.16, 7.66], [9.78, 6.09, 11.18], [12.39, 9.88, 7.09]]}}, "density": {"method": "It's an input.", "g_per_cm3": 2.31}, "pressure": {"method": "The static pressure at that density, in r²SCAN+rVV10 by our DFT code.", "known_error": "It was within 1.5 GPa of VASP's in 19 films. It depends on the quench, and isn't a prediction of a deposited film's stress.", "gpa": 2.1}, "thermal_conductivity": {"method": "Calculated by the harmonic theory of Allen and Feldman, in r²SCAN+rVV10 without spin, by our plane-wave PAW DFT code. That relaxed the cell's atoms again at its volume, to 0.003 eV/Å, and found its force constants by perturbation theory, at 500 eV and the k-point (¼, ¼, ¼). They were interpolated to 4×4×4 wavevectors. The long-ranged forces of the Born charges are left out in this cell, where the filled and empty levels at that k-point, which may be a defect's, lie within 0.5 eV, and the levels there are smeared by 0.05 eV. A mode's diffusivity sums its couplings to the others by the heat flux, and we gave that sum's delta function a Gaussian's standard deviation of 1.1 meV, which is four spacings of the lower half of the modes. The modes have Bose–Einstein statistics, and the structure is frozen at every temperature. Anharmonicity, the long free paths of sound waves, any electrons' heat and a film's interfaces are left out.", "known_error": "It failed its check, and can read far too low. For 17 films of silicon nitride, silicon and carbon at room temperature, it gave a median 0.7 of the measured value, and 0.4 to 1.0 for eight in ten. It told them apart no better than one constant does. Hydrogenated silicon came out at a third of the measured value, and a bulk diamond-like carbon at under a tenth. Three carbon films read 0.8 to 1.5 at room temperature, and 0.4 to 0.9 at 100 K.", "cautions": ["Some of these results are doubtful; see the notes after them."], "at_300_k_w_per_m_k": 0.778, "along_x_y_and_z_at_300_k_w_per_m_k": [0.731, 0.804, 0.8], "by_temperature_w_per_m_k": {"100 K": 0.471, "150 K": 0.617, "200 K": 0.699, "250 K": 0.748, "300 K": 0.778, "400 K": 0.812, "500 K": 0.829, "600 K": 0.839}, "notes_on_the_results": {"cautions": ["In this cell, halving or doubling the Gaussian changes the value at 300 K by 11%.", "In this cell, halving or doubling the Gaussian changes the value at 100 K by 17%."]}}, "run_times": ["r²SCAN+rVV10 relaxation, perturbation theory and Allen–Feldman sums in our DFT code (105 atoms): 1,411 s on 16 vCPUs (AMD EPYC)."]}